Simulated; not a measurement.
{"formula": "SrCrF5", "space_group": "P2_12_12_1", "property": "magnetic ground state among collinear orders", "method": {"name": "r²SCAN+U (U = 1 eV on Cr)", "program": "dft", "known_error": "On oxides and halides with a U in our tests, it told rightly whether a magnet has a net moment or is an antiferromagnet in 158 of 184, missed measured ordered moments by 0.3 μB on average, and gave an order to 10 of 11 that really have none. Its competing phases and elements may have used any of our builds. Put on one zero, their energies agreed within 0.13 meV per atom in nine of ten, but about one magnetic run in fifty ended in another state."}, "notes": ["The moments are spins alone, and a site's is that within a sphere whose radius is about 0.4 of its atom's shortest bond.", "In our tests on five chlorides and bromides, the gap in r²SCAN with a U was up to 1.5 eV too narrow. We have tested no fluoride, whose gap may be several eV too narrow."], "caution": "Some of these results are doubtful; see the notes after them.", "values": {"magnetic_order": "antiferromagnetic", "kind_of_order_is_decided_in_this_method": false, "net_moment_μB_per_formula_unit": 0.0, "site_moments_μB": {"Cr": [2.37, -2.37]}, "list_of_orders": [{"order": "the ground state's order (spins opposed in all of the Cr–Cr pairs at 3.65 Å, none at 5.41 Å and all at 6.87 Å)", "energy_meV_per_magnetic_atom": -0.6}, {"order": "spins opposed in all of the Cr–Cr pairs at 3.65 Å, half at 5.41 Å and half at 6.87 Å", "energy_meV_per_magnetic_atom": -0.6}, {"order": "spins opposed in all of the Cr–Cr pairs at 3.65 Å, all at 5.41 Å and none at 6.87 Å", "energy_meV_per_magnetic_atom": -0.5}, {"order": "spins opposed in half of the Cr–Cr pairs at 3.65 Å, half at 5.41 Å and none at 6.87 Å", "energy_meV_per_magnetic_atom": -0.3}, {"order": "parallel spins", "energy_meV_per_magnetic_atom": 0}]}, "structure": {"cell": {"a": 4.989, "b": 5.591, "c": 13.292}, "sites": [["Sr", "4a", 0.2437, 0.1558, 0.3412], ["Cr", "4a", 0.1738, 0.8614, 0.5883], ["F", "4a", 0.0068, 0.1236, 0.5244], ["F", "4a", 0.0793, 0.3688, 0.8068], ["F", "4a", 0.0641, 0.1338, 0.9791], ["F", "4a", 0.1219, 0.9328, 0.1691], ["F", "4a", 0.159, 0.3955, 0.1555]], "relaxed_in": "r²SCAN+U (U = 1 eV on Cr)", "starting_structure": "a guess, made by putting other elements into another crystal's structure, and relaxing or resizing it with learned potentials"}, "ground_state": {"method": "r²SCAN+U", "program": "dft", "energy_above_hull_meV_per_atom": 0}, "notes_on_the_results": {"notes": ["By their coarse meshes of k-points, the list's energies can be several meV off.", "The lowest orders that were compared lie within 1 meV per magnetic atom of each other, so in this method the crystal would order only below about 10 K, if at all, unless other pairs of spins couple more strongly.", "The magnetic order is undecided, since the lowest states are too close to rank with confidence. One of them has a net moment of 1.5 μB per formula unit, and the values are for another. Spins are opposed in all of the Cr–Cr pairs at 3.65 Å and in none at 4.99 Å. The spins form (001) layers 2.4 to 4.3 Å apart, two up and two down.", "This is the lowest state found from 15 collinear starts. The list's distances and energies, per Cr, are from rougher runs with fewer k-points, on the structure relaxed from parallel spins. With the full k-points, and relaxed only where that promised a gain, this state lies 0.6 meV per Cr below parallel spins. Relaxing this order promised next to no gain, so its structure is the one to which the parallel start relaxed. The gap depends on the order: in r²SCAN+U and on the same k-points, another state, with a net moment of 1.5 μB per formula unit, has a gap that is 0.31 eV narrower. In the rougher runs, an opposed order at −0.6 meV per Cr has a gap in r²SCAN+U that is 0.37 eV wider than parallel spins'. The list leaves out further states, from −0.3 up."]}}